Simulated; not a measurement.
{"formula": "PdSe2", "space_group": "Pbca", "property": "Bader charges", "method": {"name": "r²SCAN+rVV10, with Bader's analysis of the density", "program": "our DFT code", "known_error": "In our tests on over 100 crystals, our DFT code's and VASP's mean charges of an element differed by 0.01 e in the median, and by about 0.3 e at most, in perchlorates, where our DFT code's match a calculation with all the electrons."}, "notes": ["A Bader charge is not an oxidation state: in a salt it's usually smaller, and in an alloy it also counts how the atoms share the space.", "Our own script averages the atoms' charges, and gives any maximum of the density on a bond between two like atoms of a non-metal or metalloid to those atoms.", "Electrons between the atoms, as in an electride, count as an atom's unless the density has a maximum there.", "The remaining notes are on the crystal's structure and ground state.", "A real form can lie above another if it is made at high pressure or temperature. DFT can also misrank two forms, as r²SCAN puts rutile above anatase, and hcp Co above bcc."], "caution": "The crystal's structure or ground state is in some doubt; see the notes after the results.", "structure": {"cell": {"a": 5.772, "b": 5.898, "c": 7.707}, "sites": [["Pd", "4a", 0, 0, 0], ["Se", "8c", 0.1116, 0.1186, 0.4063]], "relaxed_in": "r²SCAN+rVV10", "starting_structure": "a measured one from the Crystallography Open Database"}, "values": {"mean_charges_e": {"Pd": 0.19, "Se": -0.09}, "mean_basin_volumes_Å3": {"Pd": 18.8, "Se": 23.4}}, "ground_state": {"method": "r²SCAN+rVV10", "program": "our DFT code", "energy_above_hull_meV_per_atom": 9, "magnetic_order": "none"}, "notes_on_the_results": {"notes": ["The remaining notes are on the crystal's structure and ground state.", "The crystal lies 9 meV per atom above another structure of this formula, one built by analogy with a form of PtSe₂, in space group P-3m1.", "The ground state's bands, in r²SCAN+rVV10, touch or overlap only slightly, and that functional can close a real gap."]}, "run_times": {"this_property": ["Our DFT code, r²SCAN+rVV10 single point with Bader charges (12 atoms, 350 k-points): 18 s on 16 vCPUs (AMD EPYC)."]}}